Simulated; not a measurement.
{"formula": "K2CdHBr5", "space_group": "Cmc2_1", "property": "spin–orbit splittings at the band edges", "method": {"name": "r²SCAN with spin–orbit coupling", "program": "dft", "known_error": "In our tests on 11 semiconductors with no atom heavier than tellurium, r²SCAN's split-off energies were typically 5% under the measured ones (in Carrier and Wei, arXiv:cond-mat/0403409), while its gaps are usually too narrow, and its spin splittings have had only one test against measurement (Sakano et al., arXiv:1205.3005)."}, "notes": ["The bands, and so the gap, were made self-consistent with spin–orbit coupling, with no atom moved.", "The remaining notes are on the crystal's structure and ground state.", "The gap of a halide in r²SCAN+rVV10 is typically 25 to 35% too narrow, by our tests."], "values": {"r²SCAN_gap_without_the_coupling_eV": 3.34, "r²SCAN_gap_with_the_coupling_eV": 3.26, "valence_top_at": "Γ", "conduction_bottom_at": "Γ", "valence_spin_splitting_meV": 0, "valence_spin_splitting_coefficient_α_eV_Å": 0.08, "conduction_spin_splitting_meV": 0, "conduction_spin_splitting_coefficient_α_eV_Å": "under 0.05"}, "structure": {"cell": {"a": 4.299, "b": 18.304, "c": 12.833}, "sites": [["K", "4a", 0, 0.1237, 0], ["K", "4a", 0, 0.1371, 0.3539], ["Cd", "4a", 0, 0.1812, 0.672], ["H", "4a", 0, 0.478, 0.3027], ["Br", "4a", 0, 0.0356, 0.6638], ["Br", "4a", 0, 0.306, 0.0263], ["Br", "4a", 0, 0.3136, 0.3209], ["Br", "4a", 0, 0.3322, 0.6752], ["Br", "4a", 0, 0.4946, 0.9088]], "relaxed_in": "r²SCAN+rVV10", "starting_structure": "a calculated one from the Alexandria database"}, "ground_state": {"method": "r²SCAN+rVV10", "program": "dft", "energy_above_hull_meV_per_atom": 35, "magnetic_order": "none"}, "notes_on_the_results": {"notes": ["Without the coupling, neither edge is a threefold level that lies clear of the other bands, so no split-off energy is given.", "Spins at the valence edge: the band's two branches lie within 1 meV of each other. Near Γ they part by 2αk, with a linear coefficient α of 0.08 eV Å along [1 0 0] and next to nothing across it. The spins keep mostly to one axis, along [0 1 0]. Their component along it makes up 100% of their squared length, with each direction of k weighted by its splitting squared. Rashba's pattern makes up 56% of the spins' squared length, with the same weights.", "Spins at the conduction edge: the band's two branches lie within 1 meV of each other. Near Γ they have no splitting that is linear in k, or one with a coefficient under 0.05 eV Å."]}, "run_times": {"this_property": ["r²SCAN single point, 2 runs (18 atoms): 21 s (20 k-points) and 66 s (80 k-points) on 4 vCPUs (Intel Xeon).", "r²SCAN single point with band energies (18 atoms, 20 k-points, bands at 48 k-points): 11 s on 16 vCPUs (AMD EPYC).", "r²SCAN single point with band energies (18 atoms, 20 k-points, bands at 4 k-points): 27 s on 4 vCPUs (Intel Xeon).", "r²SCAN+SOC single point with band energies (18 atoms, 20 k-points, with a search for the band edges over many further k-points): 2.4 min on 16 vCPUs (Intel Xeon).", "Together these used 49 vCPU-minutes."]}}